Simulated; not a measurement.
{"formula": "NdH2I", "space_group": "R-3m", "property": "orbital make-up of the electronic states", "method": {"name": "r²SCAN+rVV10, with Löwdin's projections of the states", "program": "our DFT code", "known_error": "In our tests on 61 crystals, our DFT code and VASP agreed within 0.05 eV on a centre and 1 point on a share nine times in ten, but another choice of orbitals often changes a share by 10 to 60% of itself, and typically moves a centre by 0.1 eV, or by 0.3 for an early metal's d and 0.7 for a metal's p."}, "notes": ["Our DFT code projects the states on free atoms' orbitals, made orthogonal by Löwdin's method, and our own script averages over energy, so counts and shares are approximate.", "A shell's centre is the mean energy of the middle 80% of its filled states, over all its element's atoms, and its marks are the means around their 10% and 90% points. Its count includes its share of the bonds, so a formally empty shell has one too.", "Energies are from the valence-band top, and states are counted down to −12 eV, or −17 for Nd 5d and I 5p. A shell may have gaps between its marks, so its centre is a mean and needn't be a level. Weight in a distant band can pull a mark far out, and the centre too.", "The shares of the highest filled and the lowest empty state are means over any states that are degenerate with them. Those within 0.3 eV can differ, since a flatter band nearby can outweigh that state.", "The rest of the states lies in shells that aren't named, such as most elements' outer s, or in no orbital, as between the atoms. Most metals' empty p shells aren't projected on, so their neighbours' counts and shares take in part of that weight.", "The d shell of Nd is wide enough to take in part of the neighbours' states, so its weight in the filled states can be too high.", "These states are calculated without spin–orbit coupling, which would split I 5p.", "The remaining notes are on the crystal's structure and ground state.", "Nd is calculated as trivalent, with its 4f electrons held in the core, so their moment and levels are left out. Its PAW file is pslibrary's, regenerated with an added f projector that was set by agreement with VASP.", "The gap in r²SCAN+rVV10 is typically 20 to 30% too narrow, by our tests.", "The ground state's values with spin–orbit coupling are our DFT code's without it, plus the changes that VASP finds in r²SCAN, since our DFT code can't add it with our PAW files that hold 4f electrons in the core."], "structure": {"cell": {"a": 3.997, "c": 33.717}, "sites": [["Nd", "6c", 0, 0, 0.1174], ["H", "6c", 0, 0, 0.1868], ["H", "6c", 0, 0, 0.4558], ["I", "6c", 0, 0, 0.2815]], "relaxed_in": "r²SCAN+rVV10", "starting_structure": "a calculated one from the Open Quantum Materials Database"}, "values": {"filled_shells": {"Nd 5d": {"electrons_per_atom": 2.0, "centre_eV": -2.98, "lower_mark_eV": null, "upper_mark_eV": -1.7}, "H 1s": {"electrons_per_atom": 1.2, "centre_eV": -3.21, "lower_mark_eV": -4.9, "upper_mark_eV": -1.8}, "I 5p": {"electrons_per_atom": 5.2, "centre_eV": -2.44, "lower_mark_eV": -3.9, "upper_mark_eV": -1.4}}, "shares_within_0.3_eV_of_the_valence_band_top_percent": {"H 1s": 76, "I 5p": 13, "Nd 5d": 8, "the rest": 3}, "shares_within_0.3_eV_of_the_conduction_band_bottom_percent": {"Nd 5d": 83, "I 5p": 11, "H 1s": 1, "the rest": 4}, "shares_of_the_highest_filled_state_percent": {"H 1s": 90, "I 5p": 5, "Nd 5d": 1, "the rest": 4}, "shares_of_the_lowest_empty_state_percent": {"Nd 5d": 88, "I 5p": 7, "the rest": 4}}, "ground_state": {"method": "r²SCAN+rVV10", "program": "our DFT code", "energy_above_hull_meV_per_atom": 0, "magnetic_order_without_4f_moments": "none"}, "notes_on_the_results": {"notes": ["Part of Nd 5d lies far down, among the s bands, which pull its lower mark down to −5.8 eV, so that isn't given as a value."]}, "run_times": {"this_property": ["Our DFT code, r²SCAN+rVV10 single point with density of states (8 atoms, 7×7×7 k-mesh, 16×16×16 k-mesh for the density of states): 13 s on 16 vCPUs (AMD EPYC)."]}}